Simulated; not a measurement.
{"formula": "V4AuGaC2", "space_group": "P-6m2", "property": "optical response and colour of a metal", "method": {"name": "r²SCAN", "program": "dft", "known_error": "In our tests on 21 metals, its reflectance near 633 nm missed the measured one by 4 percentage points in the median, but by 19 to 28 in copper, TiN and AuAl₂, and in an earlier test by 38 in VN."}, "notes": ["The spectrum is that of independent particles, without local fields or spin–orbit coupling. The free electrons' damping isn't calculated, but taken as 0.1 eV. The transitions between bands are smeared by 0.1 eV, and their lifetimes, which would smooth peaks and dips, are left out.", "A reflectance is a flat surface's at normal incidence, and the colour is that of its mirror reflection in daylight. They and ε are means over polarisations. The film is free-standing and has that mean ε, and the sunlight is AM1.5G. The sphere is far smaller than the wavelength, and a value for a range is a mean over photon energy.", "The lowest plasmon is taken as the first energy at which ε₁ rises through zero with an ε₂ under 2, or under 5 if that zero is sharp. The strongest peak of energy loss can lie far higher. Over 8 eV ε₁ often grazes zero, so the plasmon can be many eV wide, and another zero could have counted. Its energy hasn't been tested against measurement."], "structure": {"cell": {"a": 2.928, "c": 13.006}, "sites": [["V", "2g", 0, 0, 0.3385], ["V", "2h", "1/3", "2/3", 0.1724], ["Au", "1a", 0, 0, 0], ["Ga", "1d", "1/3", "2/3", 0.5], ["C", "2i", "2/3", "1/3", 0.2542]], "relaxed_in": "r²SCAN", "starting_structure": "a calculated one from the Open Quantum Materials Database"}, "values": {"unscreened_plasma_energy_of_free_electrons_eV": 3.29, "least_unscreened_plasma_energy_over_polarisations_eV": 2.16, "polarisation_of_plasmon_and_onset": "across c", "lowest_plasmon_eV": 13.06, "interband_onset_eV": null, "reflectance_percent": {"450 nm": 50, "550 nm": 54, "633 nm": 59, "650 nm": 58}, "permittivity_at_633_nm": {"ε1": 0.17, "ε2": 27}, "interband_ε2": {"0.5 eV": 49, "0.75 eV": 50, "1 eV": 40, "1.25 eV": 32, "1.5 eV": 35, "2 eV": 26, "3 eV": 15, "5 eV": 11}, "colour_CIELAB": {"L*": 79, "a*": 2, "b*": 4, "C*": 4}, "sunlight_absorbed_by_an_opaque_piece_percent": 42, "daylight_through_a_10_nm_film_percent": 20, "width_of_hyperbolic_range_eV": 0.0, "absorption_of_a_small_sphere_in_water_um2_per_um3": {"400 to 700 nm": 13, "700 to 1350 nm": 4.1}, "mean_interband_ε2_from_800_to_2500_nm": 41}, "ground_state": {"method": "r²SCAN", "program": "dft", "energy_above_hull_meV_per_atom": 1, "magnetic_order": "none"}, "notes_on_the_results": {"notes": ["The free electrons' plasma energy is 3.29 eV (3.7 across c and 2.2 along c). The plasmon is given for light polarised across c, where the crystal conducts best. That polarisation's ε₁ first rises through zero at 0.49 eV, but with an ε₂ of 43 that is too damped to count as a plasmon. The lowest zero that is sharp, or has little loss, is the plasmon at 13.06 eV.", "Up to 8 eV, the mean ε₂ of the transitions between bands has a local peak of 14 at 5.6 eV. For light polarised across c, the ε₂ of the transitions between bands is already over 1 at 0.3 eV, the lowest energy that is looked at, so no onset is given. A clear window, in which it stays under 1 just above the plasmon, is looked for only where the plasmon lies under 5 eV.", "At 633 nm, by axis, ε is 2.8 + 28i across c and −5.2 + 25i along c. Depending on the polarisation, it reflects 58% across c and 61% along c, a contrast of 3 points.", "Between 0.5 and 5 eV, a small sphere of it in water absorbs with its most prominent peak at 3.52 eV, where its cross-section for each volume is 35 μm² per μm³ and ε is 0.60 + 7.8i for the polarisation that absorbs most. By 5 eV that cross-section has risen further, to 42. The sphere's plasmon needs ε₁ near −3.5 and a small ε₂.", "From 0.65 eV to 1.03 eV, ε₁ is negative for one polarisation and positive for another, and that is the widest of several such stretches. But to count as hyperbolic it has to be larger in size than ε₂ in both, and no such range is 0.05 eV wide. Within that stretch it comes nearest at 0.76 eV, where ε is 17 + 52i across c and −3.4 + 53i along c."]}, "run_times": {"this_property": ["r²SCAN single point with independent-particle optics (8 atoms, 900 k-points, 100 bands, k·p interpolation between the k-points): 70 s on 4 vCPUs (AMD EPYC)."]}}